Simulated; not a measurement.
{"formula": "Cu2SiSeS2", "space_group": "Imm2", "property": "point defect", "of": {"defect": "S vacancy"}, "method": {"name": "HSE06 supercell at one k-point, with the atoms held where r²SCAN left them after a search in PBEsol, and corrected for its size", "program": "VASP 6.6.1, with our DFT code for the band gap and the permittivities, and pydefect 0.10.1 for the correction", "known_error": "Seven anion vacancies' levels were 0.5 eV from measured ones on average."}, "notes": ["Charges from +2 to −2 were calculated, in a supercell of 54 atoms whose images lie 11.1 Å apart. There, at one mean-value k-point, away from Γ, VASP relaxed twelve defect structures with PBEsol, and then, with r²SCAN, the best at each charge that the defect held. A relaxation stops, often at its first step in the second functional, once it is predicted to gain under 4 meV more in the first or 8 meV in the second, and that gain is counted. One that runs out of steps may have up to 50 meV left. The size correction (after Kumagai and Oba) uses a static permittivity of 9.8 to 12.5 by axis.", "The remaining notes are on the crystal's structure and ground state.", "r²SCAN puts Cu's and Ag's filled d levels too high, so such a compound's gap is typically 0.6 to 1.1 eV too narrow, and can close."], "caution": "Some of these results are doubtful; see the notes after them.", "values": {"host_band_gap_eV": 1.26, "stable_charges": [0], "transition_levels": []}, "structure": {"cell": {"a": 3.745, "b": 11.056, "c": 5.371}, "sites": [["Cu", "4d", 0, 0.3252, 0], ["Si", "2a", 0, 0, 0.0602], ["Se", "2b", 0, 0.5, 0.2856], ["S", "4d", 0, 0.1631, 0.2632]], "relaxed_in": "r²SCAN", "starting_structure": "a calculated one, made by putting other elements into a structure from the Materials Project or the Crystallography Open Database and relaxing it with the learned potential PET-OMat"}, "ground_state": {"method": "r²SCAN", "program": "our DFT code", "energy_above_hull_meV_per_atom": 5, "magnetic_order": "none"}, "notes_on_the_results": {"notes": ["VASP then ran HSE06 on two of the defect's structures and on the perfect cell, with the atoms held. Those are the states that were stable in r²SCAN or might become so, and the hybrid hasn't tested any other charge. The valence-band top is the perfect cell's highest level, moved by r²SCAN's step from its k-point to the true top, and the gap of 1.3 eV is HSE06's by our DFT code.", "The defect is neutral at every Fermi level, with no level found in the gap. No positive state was found to be stable in the gap. No negative state was found to be stable in the gap (though the crossing (0/−1) lies only 0.13 eV inside the conduction band).", "Counting from the valence-band top, the study from r²SCAN's energies, in the same gap, has no level in the gap.", "At a charge of 0, its nearest Si (at first 2.11 Å away) moves about 0.5 Å inwards, and its 3 nearest Cu (at first 2.27 Å away) move by 0.3 to 0.8 Å inwards.", "At a charge of 0, HSE06 leaves a force of 0.7 eV/Å, net of any in the perfect cell, on an atom, so that state might gain up to some tenths of an eV by relaxing.", "Another form of this crystal is 5 meV per atom lower, so this one may be unstable to a distortion that this supercell can't hold."]}, "run_times": {"this_property": ["Our DFT code, r²SCAN single point (6 atoms, 72 k-points): 6 s on 4 vCPUs (Intel Xeon 6975P-C).", "Our DFT code, HSE06 single point with band energies (6 atoms, 135 k-points, bands at 1 k-point): 36 s on 16 vCPUs (AMD EPYC).", "Our DFT code, r²SCAN single point with band energies (6 atoms, 243 k-points, bands at 4 k-points): 10 s on 4 vCPUs (AMD EPYC).", "Our DFT code, r²SCAN DFPT Γ-point phonons, permittivity and Born charges with their ground state (6 atoms, 320 k-points, further k-points of its own for the field's response): 2.4 min on 4 vCPUs (Intel Xeon 6975P-C).", "pydefect, finite-size charge corrections, 12 runs: 2 to 3 s each on 4 vCPUs, summing to 27 s.", "Its runs, timed or not, include those on the perfect crystal, and the semilocal search for the defect's structures."]}}